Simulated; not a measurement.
{"formula": "ZrCoPt2", "space_group": "P4/mmm", "property": "relaxed structure and formation energy", "method": {"name": "r²SCAN", "program": "our DFT code", "known_error": "On magnetic metals in our tests, it missed measured formation enthalpies by 0.08 eV per atom and volumes by 2% on average. Its competing phases and elements may have used any of our builds. Put on one zero, their energies agreed within 0.13 meV per atom in nine of ten, but about one magnetic run in fifty ended in another state."}, "notes": ["A learned potential took the relaxation's first steps, and DFT finished it. No distortion of lower symmetry was looked for, except any that an order of spins or orbitals brings, so the crystal may be unstable against one.", "The values with spin–orbit coupling rest on a further run, with no atom moved and the spins started along c. All the others leave it out. In our tests on six compounds, our DFT code and VASP differed by 0.01 eV per atom on average in the coupling's effect on the formation energy.", "The hull is built from a list of measured and predicted phases of these elements, in the same method. Most of those were relaxed by a learned potential and then loosely by DFT, which in a few left the potential's cell as it was.", "In our tests the cohesive energies of 22 transition metals missed by 0.4 eV per atom on average, and a compound carries its elements' errors in proportion.", "The states at the Fermi level are averaged over about 0.1 eV.", "The formation energy is relative to ω-Zr (lower in r²SCAN than its usual form), ferromagnetic fcc Co (lower in r²SCAN than its usual form) and fcc Pt.", "Our list of phases has no other structure of this formula, so none was compared.", "r²SCAN puts the magnetic metals Cr, Fe and Co too low in energy beside many of their compounds, so one that has been made can seem unstable, most of all where that element is among its competing phases. In our tests, the formation energies of CoSb, Co₂P, Zr₂Co, HfCo₂, FeGe, FeSi and Cr₃Si lay about 0.1 to 0.2 eV per atom above measured ones, but those of Pt's alloys with Cr or Fe (CrPt₃, FePt, FePt₃ and Fe₃Pt) lay about as far below.", "r²SCAN can give a metal moments that are too large, or that the real one lacks, and can choose the wrong order."], "structure": {"cell": {"a": 3.944, "c": 3.947}, "sites": [["Zr", "1a", 0, 0, 0], ["Co", "1c", 0.5, 0.5, 0], ["Pt", "2e", 0, 0.5, 0.5]], "relaxed_in": "r²SCAN", "before_relaxation": {"source": "a calculated one from the Alexandria database", "space_group": "P4/mmm", "cell": {"a": 3.931, "c": 4.013}, "sites": [["Zr", "1a", 0, 0, 0], ["Co", "1c", 0.5, 0.5, 0], ["Pt", "2e", 0, 0.5, 0.5]]}}, "values": {"formation_energy_eV_per_atom": -0.814, "energy_above_hull_meV_per_atom": 51, "cohesive_energy_eV_per_atom": 6.26, "band_gap_eV": 0.0, "states_at_fermi_level_per_eV_per_atom": 0.26, "unenhanced_sommerfeld_coefficient_mJ_per_K2_per_mol_of_atoms": 0.61, "density_g_per_cm3": 14.62, "volume_Å3_per_atom": 15.35, "magnetic_order": "antiferromagnetic", "kind_of_order_is_decided_in_this_method": true, "net_moment_μB_per_formula_unit": 0.0, "formation_energy_with_spin_orbit_eV_per_atom": -0.8, "band_gap_with_spin_orbit_eV": 0.0, "states_at_fermi_level_with_spin_orbit_per_eV_per_atom": 0.25, "dimensions_of_bonding": 3, "is_polar": false, "nearest_neighbours_Å": {"Pt–Pt": 2.79, "Zr–Co": 2.79}, "neighbours": {"Zr": "4 Co at 2.79 Å and 8 Pt at 2.79 Å [cuboctahedron]", "Co": "4 Zr at 2.79 Å and 8 Pt at 2.79 Å [cuboctahedron]", "Pt": "4 Pt at 2.79 Å, 4 Zr at 2.79 Å and 4 Co at 2.79 Å [cuboctahedron]"}, "shortest_distances_of_other_pairs_Å": {"Zr–Zr": 3.94, "Co–Co": 3.94}, "lowest_mixture_of_other_formulas": [{"formula": "Zr7Pt10", "space_group": "Cmce", "share_of_atoms": 0.386, "formation_energy_eV_per_atom": -1.187, "structure_is_from": "the Materials Project"}, {"formula": "ZrPt3", "space_group": "P6_3/mmc", "share_of_atoms": 0.364, "formation_energy_eV_per_atom": -1.119, "structure_is_from": "the Materials Project"}, {"formula": "Co", "share_of_atoms": 0.25}], "energy_above_that_mixture_meV_per_atom": 51}, "notes_on_the_results": {"notes": ["Its electrons could fill whole bands, but these overlap the next by at least 0.72 eV."]}, "run_times": {"relaxation_and_ground_state": ["The learned potential PET-OMat, first guess at the structure, which DFT may not use (4 atoms): 11 s on 4 vCPUs (AMD EPYC).", "Our DFT code, r²SCAN single point, 12 runs: from 5 s (4 atoms, 128 k-points, spin-polarised) to 31 s (8 atoms, 360 k-points, spin-polarised, light settings) on 4 vCPUs (AMD EPYC), summing to 3.0 min.", "Our DFT code, r²SCAN relaxation (4 atoms, 588 k-points, spin-polarised, 5 steps): 13 s on 4 vCPUs (AMD EPYC).", "Our DFT code, r²SCAN relaxation, 4 runs (spin-polarised): from 11 s to 17 s (both of those: 8 atoms, 294 k-points, 5 steps) on 16 vCPUs (AMD EPYC), summing to 56 s.", "Our DFT code, r²SCAN single point with band energies, 4 runs (8 atoms, 810 k-points, spin-polarised): from 13 s (bands at 43 k-points) to 22 s (bands at 515 k-points) on 16 vCPUs (AMD EPYC), summing to 68 s.", "Our DFT code, r²SCAN single point with density of states (8 atoms, 144 k-points, 1,152-point k-mesh for the density of states, spin-polarised): 16 s on 16 vCPUs (AMD EPYC).", "Our DFT code, r²SCAN+SOC single point with density of states (8 atoms, 144 k-points, 1,152-point k-mesh for the density of states): 21 s on 16 vCPUs (AMD EPYC).", "Together these used 56 vCPU-minutes."]}}